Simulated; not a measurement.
{"formula": "Sr2MgS3", "space_group": "Pnma", "property": "electronic permittivity and Born charges", "method": {"name": "HSE06 perturbation theory, with the ions held, on the structure from r²SCAN", "program": "dft", "known_error": "In our tests of HSE06 on 19 crystals without moments, the electronic permittivity was typically 2% from the measured one, and at worst 35% too low."}, "notes": ["The indices and the reflectance, at normal incidence, hold well below the gap and above the vibrations, and the polarisability is by Clausius and Mossotti's relation. A single permittivity is a mean over directions, and the single index and the reflectance follow from the mean electronic permittivity. The principal indices are listed lowest first, and the birefringence is their spread.", "Tensors have x along a and y in the plane of a and b, and a Born tensor is that of the atom at its site's listed position, with a row for each direction of the field. An element's sites are numbered in the structure's order.", "The structure's stability wasn't tested in HSE06.", "The remaining notes are on the crystal's structure and ground state.", "The gap in r²SCAN is typically 20 to 30% too narrow, by our tests."], "caution": "Some of these results are doubtful; see the notes after them.", "structure": {"cell": {"a": 8.663, "b": 4.122, "c": 16.564}, "sites": [["Sr", "4c", 0.0934, 0.25, 0.2178], ["Sr", "4c", 0.2161, 0.25, 0.9516], ["Mg", "4c", 0.1081, 0.25, 0.6247], ["S", "4c", 0.0357, 0.25, 0.4031], ["S", "4c", 0.1648, 0.25, 0.7695], ["S", "4c", 0.3679, 0.25, 0.5723]], "relaxed_in": "r²SCAN", "starting_structure": "a calculated one from the Open Quantum Materials Database"}, "values": {"electronic_permittivity": 4.31, "refractive_index": 2.08, "principal_refractive_indices": [2.064, 2.08, 2.086], "birefringence": 0.022, "reflectance_below_the_gap": 0.123, "electronic_polarisability_Å3_per_formula_unit": 18.5, "electronic_permittivity_tensor": [[4.33, 0, 0], [0, 4.26, 0], [0, 0, 4.35]], "born_charges_e": [{"site": "Sr1", "mean": 2.42, "tensor": [[2.39, 0, -0.18], [0, 2.6, 0], [-0.23, 0, 2.26]]}, {"site": "Sr2", "mean": 2.47, "tensor": [[2.6, 0, -0.02], [0, 2.21, 0], [-0.11, 0, 2.59]]}, {"site": "Mg", "mean": 1.88, "tensor": [[1.83, 0, 0.03], [0, 1.93, 0], [0.03, 0, 1.88]]}, {"site": "S1", "mean": -2.23, "tensor": [[-2.14, 0, -0.13], [0, -2.54, 0], [-0.18, 0, -2.02]]}, {"site": "S2", "mean": -2.29, "tensor": [[-2.29, 0, 0.03], [0, -2.14, 0], [-0.03, 0, -2.43]]}, {"site": "S3", "mean": -2.24, "tensor": [[-2.38, 0, 0.06], [0, -2.06, 0], [0.01, 0, -2.29]]}]}, "ground_state": {"method": "r²SCAN", "program": "dft", "energy_above_hull_meV_per_atom": 58, "magnetic_order": "none"}, "notes_on_the_results": {"notes": ["Those differ slightly, which adds to the error of any difference between the runs, and can by itself fail a check.", "The field's k-mesh was a little too coarse. So HSE06's response is corrected by two thirds of the change that r²SCAN shows from that mesh to a converged one, since HSE06's electronic permittivity changed by about that share in our tests. Uncorrected, the mean electronic permittivity is 4.26."]}, "run_times": {"this_property": ["HSE06 single point (24 atoms, 8 k-points): 26 s on 16 vCPUs (Intel Xeon).", "HSE06 DFPT permittivity and Born charges with their ground state (24 atoms, 8 k-points): 8.4 min on 32 vCPUs (AMD EPYC).", "r²SCAN DFPT permittivity and Born charges with their ground state (24 atoms, 8 k-points): 1.9 min on 16 vCPUs (Intel Xeon).", "r²SCAN DFPT permittivity and Born charges with their ground state (24 atoms, 30 k-points, further k-points of its own for the field's response): 56 s on 16 vCPUs (Intel Xeon).", "Together these used 5.4 vCPU-hours."]}}